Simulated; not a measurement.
{"formula": "Fe3Ni", "space_group": "Fm-3m", "property": "Bader charges", "method": {"name": "r²SCAN, with Bader's analysis of the density", "program": "our DFT code", "known_error": "In our tests on over 100 crystals, our DFT code's and VASP's mean charges of an element differed by 0.01 e in the median, and by about 0.3 e at most, in perchlorates, where our DFT code's match a calculation with all the electrons."}, "notes": ["Sites are numbered by element in the order of the structure's list, and are given only where an element's atoms differ by 0.05 e or more.", "A Bader charge is not an oxidation state: in a salt it's usually smaller, and in an alloy it also counts how the atoms share the space.", "Our own script averages the atoms' charges, and gives any maximum of the density on a bond between two like atoms of a non-metal or metalloid to those atoms.", "Electrons between the atoms, as in an electride, count as an atom's unless the density has a maximum there.", "The remaining notes are on the crystal's structure and ground state.", "r²SCAN puts the magnetic metals Cr, Fe and Co too low in energy beside many of their compounds, so one that has been made can seem unstable, most of all where that element is among its competing phases.", "r²SCAN can give a metal moments that are too large, or that the real one lacks, and can choose the wrong order."], "structure": {"cell": {"a": 5.704}, "sites": [["Fe", "4a", 0, 0, 0], ["Fe", "8c", 0.25, 0.25, 0.25], ["Ni", "4b", 0.5, 0.5, 0.5]], "relaxed_in": "r²SCAN", "starting_structure": "a calculated one from the Open Quantum Materials Database"}, "values": {"mean_charges_e": {"Fe": 0.14, "Ni": -0.42}, "charges_of_unlike_sites_e": {"Fe1": -0.05, "Fe2": 0.23}, "mean_basin_volumes_Å3": {"Fe": 11.4, "Ni": 12.3}}, "ground_state": {"method": "r²SCAN", "program": "our DFT code", "energy_above_hull_meV_per_atom": 27, "magnetic_order": "ferromagnetic"}, "run_times": {"this_property": ["Our DFT code, r²SCAN single point with Bader charges (4 atoms, 17×17×17 k-mesh, spin-polarised): 41 s on 4 vCPUs (AMD EPYC)."]}}